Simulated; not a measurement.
{"formula": "Cs2BaTa2O7", "space_group": "I4/mmm", "property": "relaxed structure and formation energy", "method": {"name": "r²SCAN", "program": "dft", "known_error": "On oxides and halides in our tests, it missed measured formation enthalpies by 0.07 eV per atom and volumes by 1% on average. Its competing phases and elements may have used any of our builds. Put on one zero, their energies agreed within 0.13 meV per atom in nine of ten, but about one magnetic run in fifty ended in another state."}, "notes": ["A learned potential took the relaxation's first steps, and DFT finished it. No distortion of lower symmetry was looked for, except any that an order of spins or orbitals brings, so the crystal may be unstable against one.", "The values with spin–orbit coupling rest on a further run, with no atom moved. All the others leave it out.", "The hull is built from a list of measured and predicted phases of these elements, in the same method. Most of those were relaxed by a learned potential and then loosely by DFT, which in a few left the potential's cell as it was.", "In our tests the cohesive energies of 22 transition metals missed by 0.4 eV per atom on average, and a compound carries its elements' errors in proportion.", "A label such as O1 counts that element's sites, in the structure's order.", "The formation energy is relative to bcc Cs, bcc Ba, bcc Ta and O₂ molecules.", "Our list of phases has no other structure of this formula, so none was compared.", "The gap in r²SCAN is typically 20 to 30% too narrow, by our tests."], "values": {"formation_energy_eV_per_atom": -2.948, "energy_above_hull_meV_per_atom": 0, "cohesive_energy_eV_per_atom": 6.21, "band_gap_eV": 2.58, "gap_is_direct": false, "least_direct_gap_eV": 2.99, "density_g_per_cm3": 7.34, "volume_Å3_per_atom": 16.53, "magnetic_order": "none", "formation_energy_with_spin_orbit_eV_per_atom": -2.945, "band_gap_with_spin_orbit_eV": 2.57, "least_direct_gap_with_spin_orbit_eV": 2.92, "dimensions_of_bonding": 3, "is_polar": false, "nearest_neighbours_Å": {"Ta–O": 1.84, "Ba–O": 2.84, "Cs–O": 2.94}, "neighbours": {"Cs": "9 O (4 at 2.94, 4 at 3.33 and 1 at 3.48 Å)", "Ba": "12 O (8 at 2.84 and 4 at 2.86 Å) [BaO₁₂ cuboctahedron]", "Ta": "6 O (1 at 1.84, 4 at 2.03 and 1 at 2.15 Å) [TaO₆ octahedron, uneven bonds, angles 86 to 94°]", "O1": "2 Ta at 2.15 Å (180° apart) and 4 Ba at 2.86 Å", "O2": "1 Ta at 1.84 Å and 5 Cs (4 at 2.94 and 1 at 3.48 Å)", "O3": "2 Ta at 2.03 Å (171° apart), 2 Ba at 2.84 Å and 2 Cs at 3.33 Å"}, "shortest_distances_of_other_pairs_Å": {"Ba–Ta": 3.58, "Cs–Ta": 3.79}, "lowest_mixture_of_other_formulas": [{"formula": "Cs8Ta6O19", "space_group": "I4/m", "share_of_atoms": 0.44, "formation_energy_eV_per_atom": -2.771, "structure_is_from": "the Materials Project"}, {"formula": "Ba5Ta4O15", "space_group": "P-3m1", "share_of_atoms": 0.4, "formation_energy_eV_per_atom": -3.315, "structure_is_from": "the Materials Project"}, {"formula": "Cs3TaO4", "space_group": "Pnma", "share_of_atoms": 0.16, "formation_energy_eV_per_atom": -2.432, "structure_is_from": "Alexandria"}], "energy_above_that_mixture_meV_per_atom": -14}, "structure": {"cell": {"a": 4.05, "c": 24.194}, "sites": [["Cs", "4e", 0, 0, 0.1914], ["Ba", "2a", 0, 0, 0], ["Ta", "4e", 0, 0, 0.4113], ["O", "2b", 0, 0, 0.5], ["O", "4e", 0, 0, 0.3351], ["O", "8g", 0, 0.5, 0.0824]], "relaxed_in": "r²SCAN", "before_relaxation": {"source": "a calculated one from the Alexandria database", "space_group": "I4/mmm", "cell": {"a": 4.087, "c": 24.771}, "sites": [["Cs", "4e", 0, 0, 0.1888], ["Ba", "2a", 0, 0, 0], ["Ta", "4e", 0, 0, 0.4125], ["O", "2b", 0, 0, 0.5], ["O", "4e", 0, 0, 0.3372], ["O", "8g", 0, 0.5, 0.0815]]}}, "notes_on_the_results": {"notes": ["Through its 12 O, Ba shares faces with 4 Ba and 8 Ta, and corners with 4 Ba. Through its 6 O, Ta shares faces with 4 Ba, and corners with 5 Ta (Ta–O–Ta 171 to 180°). That count leaves out Cs.", "The strongest bonds, judged by their lengths, form a three-dimensional network, which would be layers without the Cs–O bonds of 3.48 Å or more.", "The relaxed crystal is itself among the listed phases, one from Alexandria.", "No moments survive from a start with parallel spins.", "The band gap is indirect, from the zone-boundary point k = (0.5, 0.5, 0) to Γ. The least direct gap lies at the zone-boundary point k = (0, 0, 1). Here k is in the reciprocal axes of the conventional cell."]}, "run_times": {"relaxation_and_ground_state": ["The learned potential PET-MAD, first guess at the structure, which DFT may not use (12 atoms): 15 s on 4 vCPUs (Intel Xeon).", "r²SCAN single point, 3 runs (12 atoms): from 5 s (49 k-points) to 12 s (243 k-points) on 4 vCPUs (Intel Xeon), summing to 28 s.", "r²SCAN relaxation (12 atoms, 49 k-points, 5 steps): 12 s on 4 vCPUs (Intel Xeon).", "r²SCAN single point with band energies, 2 runs (12 atoms, 49 k-points): 6 s (bands at 14 k-points) and 9 s (bands at 45 k-points) on 4 vCPUs (Intel Xeon).", "r²SCAN+SOC single point with band energies (12 atoms, 49 k-points, bands at 9 k-points): 5 s on 16 vCPUs (AMD EPYC).", "Together these used 6.0 vCPU-minutes."]}}